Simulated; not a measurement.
{"formula": "KInS2", "space_group": "I4/mcm", "property": "band gap", "method": {"name": "HSE06, without phonons or spin–orbit coupling, but for the values that name the coupling", "program": "dft", "known_error": "In our tests on 150 semiconductors to which it gave 1 to 4 eV, HSE06 missed the measured gap by 0.3 eV on average, and was up to about 1 eV too narrow in ionic ones."}, "notes": ["HSE06's band edges were sought on its k-mesh, at points where the ground state's bands lie at or near their edges, and where its own levels pointed to a narrower gap. So a place that symmetry doesn't fix is usually taken from those bands, and is only rough.", "Coordinates of k are in the reciprocal axes of the conventional cell."], "caution": "The crystal's structure or ground state is in some doubt; see the notes after the results.", "structure": {"cell": {"a": 7.809, "c": 6.718}, "sites": [["K", "4a", 0, 0, 0.25], ["In", "4b", 0, 0.5, 0.25], ["S", "8h", 0.1676, 0.6676, 0]], "relaxed_in": "r²SCAN", "starting_structure": "a calculated one from the Materials Cloud three-dimensional crystals database, as copied in the data set Massive Atomic Diversity"}, "values": {"band_gap_eV": 3.24, "gap_type": "indirect, but nearly direct", "valence_top_at": "near k = (0.16, 0.16, 0)", "conduction_bottom_at": "Γ", "least_direct_gap_eV": 3.26, "least_direct_gap_at": "Γ", "band_gap_with_spin_orbit_eV": 3.24}, "ground_state": {"method": "r²SCAN", "program": "dft", "energy_above_hull_meV_per_atom": 25, "band_gap_eV": 2.72, "magnetic_order": "none"}, "notes_on_the_results": {"notes": ["At their nearest, the two edges' k-points lie 0.19 Å⁻¹ apart.", "Spin–orbit coupling doesn't change the gap in r²SCAN on this structure, and so is taken not to change HSE06's.", "The remaining notes are on the crystal's structure and ground state.", "The crystal lies 25 meV per atom above another structure of this formula, a measured one (COD 8104474) in space group C2/c."]}, "run_times": {"this_property": ["HSE06 single point with band energies (8 atoms, 45 k-points, bands at 4 k-points): 10 s on 16 vCPUs (AMD EPYC).", "r²SCAN+SOC single point with band energies (8 atoms, 45 k-points, with a search for the band edges over many further k-points): 9 s on 16 vCPUs (AMD EPYC).", "Together these used 5.1 vCPU-minutes.", "Of these, the runs added for a study of the band edges with spin–orbit coupling (methods run: r²SCAN+SOC) used 2.4 vCPU-minutes.", "A calculation may also rest on runs that weren't added for it."]}}